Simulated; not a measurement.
{"formula": "ScSe2", "space_group": "C2/m", "property": "Bader charges", "method": {"name": "r²SCAN, with Bader's analysis of the density", "program": "our DFT code", "known_error": "In our tests on over 100 crystals, our DFT code's and VASP's mean charges of an element differed by 0.01 e in the median, and by about 0.3 e at most, in perchlorates, where our DFT code's match a calculation with all the electrons."}, "notes": ["Sites are numbered by element in the order of the structure's list, and are given only where an element's atoms differ by 0.05 e or more.", "A Bader charge is not an oxidation state: in a salt it's usually smaller, and in an alloy it also counts how the atoms share the space.", "Our own script averages the atoms' charges, and gives any maximum of the density on a bond between two like atoms of a non-metal or metalloid to those atoms."], "caution": "The crystal's structure or ground state is in some doubt; see the notes after the results.", "structure": {"cell": {"a": 14.258, "b": 3.891, "c": 5.368, "beta": 99.62}, "sites": [["Sc", "4i", 0.1761, 0, 0.2167], ["Se", "4i", 0.1872, 0, 0.7227], ["Se", "4i", 0.4589, 0, 0.7885]], "relaxed_in": "r²SCAN", "starting_structure": "a calculated one from the Alexandria database"}, "values": {"mean_charges_e": {"Sc": 1.8, "Se": -0.9}, "charges_of_unlike_sites_e": {"Se1": -1.21, "Se2": -0.59}, "mean_basin_volumes_Å3": {"Sc": 10.9, "Se": 31.3}}, "ground_state": {"method": "r²SCAN", "program": "our DFT code", "energy_above_hull_meV_per_atom": 58, "magnetic_order": "none"}, "notes_on_the_results": {"notes": ["The remaining notes are on the crystal's structure and ground state.", "In r²SCAN, a gap as narrow as this crystal's is often half the real one, or less."]}, "run_times": {"this_property": ["Our DFT code, r²SCAN single point with Bader charges (6 atoms, 288 k-points): 14 s on 4 vCPUs (Intel Xeon)."]}}